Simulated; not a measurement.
{"formula": "Mo3Zn3N", "space_group": "Fd-3m", "property": "Bader charges", "method": {"name": "r²SCAN, with Bader's analysis of the density", "program": "our DFT code", "known_error": "In our tests on over 100 crystals, our DFT code's and VASP's mean charges of an element differed by 0.01 e in the median, and by about 0.3 e at most, in perchlorates, where our DFT code's match a calculation with all the electrons."}, "notes": ["Sites are numbered by element in the order of the structure's list, and are given only where an element's atoms differ by 0.05 e or more.", "A Bader charge is not an oxidation state: in a salt it's usually smaller, and in an alloy it also counts how the atoms share the space.", "Our own script averages the atoms' charges, and gives any maximum of the density on a bond between two like atoms of a non-metal or metalloid to those atoms.", "Electrons between the atoms, as in an electride, count as an atom's unless the density has a maximum there."], "structure": {"origin_choice": 2, "cell": {"a": 11.255}, "sites": [["Mo", "48f", 0.4333, 0.125, 0.125], ["Zn", "16c", 0, 0, 0], ["Zn", "32e", 0.2093, 0.2093, 0.2093], ["N", "16d", 0.5, 0.5, 0.5]], "relaxed_in": "r²SCAN", "starting_structure": "a calculated one from the Alexandria database"}, "values": {"mean_charges_e": {"Mo": 0.67, "Zn": -0.16, "N": -1.54}, "charges_of_unlike_sites_e": {"Zn1": -0.03, "Zn2": -0.22}, "mean_basin_volumes_Å3": {"Mo": 14.6, "Zn": 12.1, "N": 8.8}}, "ground_state": {"method": "r²SCAN", "program": "our DFT code", "energy_above_hull_meV_per_atom": 0, "magnetic_order": "none"}, "run_times": {"this_property": ["Our DFT code, r²SCAN single point with Bader charges (28 atoms, 7×7×7 k-mesh): 22 s on 16 vCPUs (AMD EPYC)."]}}